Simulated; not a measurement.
{"title": "In (adatom) + Al (top layer) → In (top layer) + Al (adatom), on AlN(11-20), with its path", "sort": "an adatom's exchange into the top layer", "process": "epitaxy on AlN from the vapour, or its doping, pretreatment or contamination", "equation": "In (adatom) + Al (top layer) → In (top layer) + Al (adatom)", "surface": "AlN(11-20): the unreconstructed a-plane. It is clean. Before the step it holds one adatom, in the lowest place that was found outside the top layer. The displaced atom ends wherever the lowest path that was found leaves it, which needn't be its own lowest place.", "series": [{"series": "an adatom's exchange into the top layer, as the crystal changes (dopant: In; its sublattice: cation sites; face: (11-20); cover: none)", "what_changes": "the crystal", "here": "AlN"}, {"series": "an adatom's exchange into the top layer, as the face changes (dopant: In; its sublattice: cation sites; crystal: AlN; cover: none)", "what_changes": "the face", "here": "(11-20)"}, {"series": "an adatom's exchange into the top layer, as the dopant changes (its sublattice: cation sites; crystal: AlN; face: (11-20); cover: none)", "what_changes": "the dopant", "here": "In"}], "method": {"slab": "The slab has 5 atomic layers, and was built at the bulk's r²SCAN+rVV10 lattice constants. Its lowest layer is held, as is the underside's ending of H. The top's reconstruction and cover were chosen, and weren't tested against others. For this record DFT relaxed all but the 32 held atoms of the slab's 97 (Al₄₀InN₄₀H₁₆), in a periodic cell of 10.75 by 9.95 Å at 90° (1.07 nm²) that is 22.5 Å high.", "dft": "Plane-wave PAW DFT in our DFT code, with a cutoff of 510 eV (around which the plane waves fade out), a 2×2 mesh of k-points shifted from Γ by 0.5 and 0.5 of a step, Gaussian smearing of 0.02 eV and a dipole correction. Structures were converged on r²SCAN+rVV10's own forces, to 0.03 eV/Å unless a doubt says otherwise, by our optimiser, in which a learned potential only chooses the next point. Each energy is then a single point with a search for lower electronic states, magnetic ones included. The values in HSE06-D3(BJ), rev-vdW-DF2, RPBE and ωB97M-V are such single points on r²SCAN+rVV10's structures, and not those methods' own minima or saddles. RPBE has no dispersion term, so can put a state that dispersion binds, as it does a large adsorbed molecule, far too high.", "search": "Paths were searched with the potential PET-MAD (PET-MAD-S 1.6, learned from r²SCAN without spin), with D3(BJ) added. It relaxed 30 chains of images to 6 given ends, and found 29 paths, repeats included. 7 of the lowest paths were then tried in DFT. The record gives one that runs downhill from the gas if there is one, and otherwise the lowest, preferring those without side reactions. Each saddle has a negative curvature in DFT, and was followed down on both sides. A lower path, or another reaction altogether, may exist.", "zero_point_terms": "They are harmonic, from the vibrations of 7 atoms at and around the reacting bonds, with all the others held. Each is for r²SCAN+rVV10's own states, and needn't suit a method whose value is between others.", "warnings": "The optimiser's points go through the program's interface for dynamics, which can warn of a trajectory's energy whenever the search jumps to an unrelated structure. A real change of electronic state at a given structure shows against its single point, and is then listed as a doubt."}, "known_errors": ["This sort of step hasn't been checked against measurements. Where 17 of our saddles' energies from the gas were set against experiments, mostly for small molecules on silicon and metals, r²SCAN+rVV10 was off by 0.38 eV on average (70% of their mean size), and too low in 16. On the same structures the error was 0.30 eV (55%) in rev-vdW-DF2, 0.28 eV (51%) in RPBE.", "In 94 random steps of this kind, a second search with two to four times the tries found a path more than 0.1 eV lower, or one with no barrier, in 6, where barriers averaged 1.0 eV. Six slower ones hadn't ended, and neither search can find a mechanism that wasn't among its routes.", "On our structures, mostly of non-metals, VASP's single points repeated 133 of r²SCAN+rVV10's barriers to 0.008 eV on average (1% of their mean size), and 159 reaction energies to 0.012 eV (1%). A finer k-mesh moved such values by under 0.01 eV on average (under 1%), and by 0.17 eV at most.", "Energies are electronic ones, extrapolated to no smearing, with no zero-point, thermal or entropy terms and no spin–orbit coupling. They hold for this slab and coverage, and the slab's size wasn't varied for this case."], "reacting_bonds": {"site_and_mechanism": "the In adatom takes a top Al atom's place, and pushes it out onto the surface"}, "outcome": "4 saddles were found on the path.", "values": [{"quantity": "barrier", "definition": "The energy of saddle 4 less that of intermediate 1. It's the path's largest rise from a minimum to a later saddle.", "eV": {"r²SCAN+rVV10": 3.39, "HSE06-D3(BJ)": 3.44, "rev-vdW-DF2": 3.2, "RPBE": 3.27}, "agreement": "The slab's 3 methods with dispersion span 0.24 eV, or 7% of r²SCAN+rVV10's value.", "zero_point_term_to_add_eV": {"r²SCAN+rVV10": -0.07}}, {"quantity": "reverse barrier", "definition": "The energy of saddle 1 less that of intermediate 1. It's the largest such rise on the way back from the path's end.", "eV": {"r²SCAN+rVV10": 0.35, "HSE06-D3(BJ)": 0.27, "rev-vdW-DF2": 0.31, "RPBE": 0.25}, "agreement": "The slab's 3 methods with dispersion span 0.08 eV, or 23% of r²SCAN+rVV10's value.", "zero_point_term_to_add_eV": {"r²SCAN+rVV10": -0.01}}, {"quantity": "reaction energy", "definition": "The energy of the path's end less that of the surface before the step. It's negative where the step releases energy. The product is the minimum in which this path ends, and may not be the lowest.", "eV": {"r²SCAN+rVV10": 3.27, "HSE06-D3(BJ)": 3.25, "rev-vdW-DF2": 3.19, "RPBE": 3.2}, "agreement": "The slab's 3 methods with dispersion agree on the sign, and span 0.08 eV, or 2% of r²SCAN+rVV10's value. RPBE, without dispersion, has the same sign as r²SCAN+rVV10.", "zero_point_term_to_add_eV": {"r²SCAN+rVV10": -0.03}}, {"quantity": "reaction energy to the lowest product found", "definition": "The same equation's energy, to the lowest product of a separate search over sites and conformers, which a learned potential proposed and DFT relaxed. No path to that product was calculated. This case's series take this value. In it Al13 is bonded to N11, In97, Al1, Al29 and Al14; In97 is bonded to N12, N15, N27 and Al13.", "eV": {"r²SCAN+rVV10": 2.83, "HSE06-D3(BJ)": 2.84, "rev-vdW-DF2": 2.77, "RPBE": 2.81}, "agreement": "The slab's 3 methods with dispersion agree on the sign, and span 0.07 eV, or 2% of r²SCAN+rVV10's value. RPBE, without dispersion, has the same sign as r²SCAN+rVV10."}], "rate_constants": {"about": "log₁₀ of rates in s⁻¹ over one saddle at one site, by harmonic transition-state theory. Each takes its method's energies, and r²SCAN+rVV10's quantum vibrations of the atoms that the zero-point terms cover, with those under 50 cm⁻¹ raised to that. The spread is that of the methods with dispersion. It isn't the whole error, since tunnelling, other paths, anharmonic motion and the other atoms' entropy are left out. None is given where a barrier is too low for the theory, or from a molecule that the method binds by under 3kT. They haven't been checked against measurements, and aren't rates of growth or etching.", "tables": [{"of": "From intermediate 1 over saddle 4.", "rates": [{"celsius": 1100, "log10_per_second": {"r²SCAN+rVV10": 0.7, "HSE06-D3(BJ)": 0.5, "rev-vdW-DF2": 1.4, "RPBE": 1.1}, "spread_in_decades": 0.9}, {"celsius": 1350, "log10_per_second": {"r²SCAN+rVV10": 2.6, "HSE06-D3(BJ)": 2.4, "rev-vdW-DF2": 3.2, "RPBE": 3.0}, "spread_in_decades": 0.8}, {"celsius": 1600, "log10_per_second": {"r²SCAN+rVV10": 4.0, "HSE06-D3(BJ)": 3.8, "rev-vdW-DF2": 4.5, "RPBE": 4.3}, "spread_in_decades": 0.7}]}, {"of": "Backwards from intermediate 1 over saddle 1.", "rates": [{"celsius": 1100, "log10_per_second": {"r²SCAN+rVV10": 11.0, "HSE06-D3(BJ)": 11.3, "rev-vdW-DF2": 11.1, "RPBE": 11.4}, "spread_in_decades": 0.3}, {"celsius": 1350, "log10_per_second": {"r²SCAN+rVV10": 11.2, "HSE06-D3(BJ)": 11.4, "rev-vdW-DF2": 11.3, "RPBE": 11.5}, "spread_in_decades": 0.2}, {"celsius": 1600, "log10_per_second": {"r²SCAN+rVV10": 11.3, "HSE06-D3(BJ)": 11.5, "rev-vdW-DF2": 11.4, "RPBE": 11.6}, "spread_in_decades": 0.2}]}]}, "notes": ["HSE06-D3(BJ)'s values are less sure, since the program warned of saddle 1 and saddle 3 (dispersion reference change)."], "states": {"about": "All of these are r²SCAN+rVV10's, unless a key names another method. An atom's number is its place in the cell, and a bonded neighbour is any atom within about 1.3 times the sum of the covalent radii, which at a saddle can be a mere contact. Energies count from the surface before the step, with any arriving gas far away. An imaginary wavenumber is from DFT's curvature along a direction that the optimiser's model gave, so its size is a lower limit. Atoms' moments are Hirshfeld's. A slab's gap and edges are those of the whole thin slab at its k-points, surface states and underside included, so they aren't the material's own. Those points omit Γ, so they can overstate even the slab's gap, and serve only to compare states. The dipole is the whole cell's, and is positive where its positive end is on top.", "in_order": [{"state": "the surface before the step", "is": "a minimum", "energy_eV": 0.0, "bonded_neighbours_Å": {"Al9": "N8 1.80, N11 1.81, N23 1.89, In97 2.91", "In97": "N7 2.48, Al9 2.91, Al13 2.92, Al25 3.25"}, "bader_charges_e": {"Al9": 2.33, "In97": 0.12}, "moments_muB": {"cell": 1.0, "In97": 0.39, "Al13": 0.18, "Al9": 0.16}, "gap_eV": {"r²SCAN+rVV10": 1.4, "HSE06-D3(BJ)": 1.67}, "band_edges_from_the_vacuum_eV": {"r²SCAN+rVV10": {"highest_filled": -4.42, "lowest_empty": -3.02}, "HSE06-D3(BJ)": {"highest_filled": -4.52, "lowest_empty": -2.86}}, "dipole_e_Å": 0.84}, {"state": "the path's start", "is": "a minimum", "energy_eV": 0.0}, {"state": "saddle 1", "is": "a saddle", "energy_eV": 0.35, "imaginary_wavenumber_per_cm": 40, "bonded_neighbours_Å": {"Al9": "N11 1.82, N8 1.83, N23 1.93, In97 2.90", "In97": "N7 2.43, Al9 2.90"}, "bader_charges_e": {"Al9": 2.24, "In97": 0.14}, "moments_muB": {"cell": 1.0, "In97": 0.53, "Al9": 0.23}, "gap_eV": {"r²SCAN+rVV10": 1.01, "HSE06-D3(BJ)": 1.46}, "dipole_e_Å": 0.73, "other_bonds_since_the_reactants": "Al13–In97 parted"}, {"state": "intermediate 1", "is": "a minimum", "energy_eV": 0.0, "bonded_neighbours_Å": {"Al9": "N11 1.80, N8 1.82, N23 1.92, In97 2.91", "In97": "N3 2.50, Al5 2.90, Al9 2.91, Al21 3.25"}, "bader_charges_e": {"Al9": 2.32, "In97": 0.12}, "moments_muB": {"cell": 1.0, "In97": 0.39, "Al9": 0.18, "Al5": 0.16}, "gap_eV": {"r²SCAN+rVV10": 1.4, "HSE06-D3(BJ)": 1.67}, "dipole_e_Å": 0.84, "other_bonds_since_the_reactants": "N3–In97, Al5–In97 and Al21–In97 formed, and Al13–In97 parted"}, {"state": "saddle 2", "is": "a saddle", "energy_eV": 3.29, "imaginary_wavenumber_per_cm": 118, "bonded_neighbours_Å": {"Al9": "N8 1.79, In97 2.58, Al14 2.84", "In97": "N23 2.21, N11 2.21, Al9 2.58"}, "bader_charges_e": {"Al9": 1.15, "In97": 0.81}, "moments_muB": {"cell": 1.0, "Al9": 0.34, "In97": 0.24}, "gap_eV": {"r²SCAN+rVV10": 1.05, "HSE06-D3(BJ)": 1.4}, "dipole_e_Å": 0.79, "other_bonds_since_the_reactants": "N11–In97 and N23–In97 formed, and Al9–N11, Al9–N23 and Al13–In97 parted"}, {"state": "intermediate 2", "is": "a minimum", "energy_eV": 2.99, "other_bonds_since_the_reactants": "N8–In97, N11–In97 and N23–In97 formed, and N7–In97, Al9–N11, Al9–N23 and Al13–In97 parted"}, {"state": "saddle 3", "is": "a saddle", "energy_eV": 3.02, "imaginary_wavenumber_per_cm": 56, "bonded_neighbours_Å": {"Al9": "N8 1.80, In97 3.22", "In97": "N11 2.12, N23 2.23, N8 2.41, Al9 3.22"}, "bader_charges_e": {"Al9": 0.86, "In97": 1.07}, "moments_muB": {"cell": 1.0, "In97": 0.58}, "gap_eV": {"r²SCAN+rVV10": 1.27, "HSE06-D3(BJ)": 1.69}, "dipole_e_Å": 0.76, "other_bonds_since_the_reactants": "N8–In97, N11–In97 and N23–In97 formed, and N7–In97, Al9–N11, Al9–N23 and Al13–In97 parted"}, {"state": "intermediate 3", "is": "a minimum", "energy_eV": 2.96, "other_bonds_since_the_reactants": "N8–In97, Al9–Al10, N11–In97 and N23–In97 formed, and N7–In97, Al9–N11, Al9–N23, Al9–In97 and Al13–In97 parted"}, {"state": "saddle 4", "is": "a saddle", "energy_eV": 3.39, "imaginary_wavenumber_per_cm": 369, "bonded_neighbours_Å": {"Al9": "N8 1.87, Al10 2.71, Al6 2.78, Al26 3.10", "In97": "N11 2.08, N23 2.14, N8 2.19"}, "bader_charges_e": {"Al9": 0.58, "In97": 1.38}, "moments_muB": {"cell": 1.0, "Al9": 0.23, "In97": 0.21, "Al6": 0.15}, "gap_eV": {"r²SCAN+rVV10": 0.08, "HSE06-D3(BJ)": 0.38}, "dipole_e_Å": 0.82, "other_bonds_since_the_reactants": "N8–In97, Al9–Al10, N11–In97 and N23–In97 formed, and N7–In97, Al9–N11, Al9–N23, Al9–In97 and Al13–In97 parted"}, {"state": "the path's end", "is": "a minimum", "energy_eV": 3.27, "bonded_neighbours_Å": {"Al9": "N8 1.91, Al6 2.66, Al10 2.70, Al26 3.15", "In97": "N11 2.06, N23 2.10, N8 2.12"}, "bader_charges_e": {"Al9": 0.48, "In97": 1.53}, "moments_muB": {"cell": 1.0, "Al9": 0.3, "Al6": 0.25, "Al10": 0.14}, "gap_eV": {"r²SCAN+rVV10": 0.91, "HSE06-D3(BJ)": 1.39}, "dipole_e_Å": 0.83, "other_bonds_since_the_reactants": "N8–In97, Al9–Al10, N11–In97 and N23–In97 formed, and N7–In97, Al9–N11, Al9–N23, Al9–In97 and Al13–In97 parted"}]}, "structures": {"about": "Positions in Å of the reacting groups and the atoms that hold them, with the vacuum along +z. The slab is periodic in its plane, so two bonded atoms may be printed a cell apart. The minima and saddles are r²SCAN+rVV10's.", "the path's start": "Al6 -0.75 2.59 13.33; N7 4.45 4.37 13.51; N8 -0.92 4.35 13.49; Al9 0.76 5.02 13.41; Al10 -4.63 5.10 13.31; N11 0.90 6.83 13.47; Al13 4.59 7.57 13.47; Al14 -0.74 7.55 13.32; N23 1.78 4.39 11.96; Al25 3.56 4.98 11.95; Al26 -1.81 4.98 12.00; In97 3.03 5.70 15.08", "saddle 1": "Al6 -0.72 2.61 13.33; N7 4.45 4.34 13.53; N8 -0.88 4.37 13.49; Al9 0.83 5.04 13.51; Al10 -4.63 5.08 13.33; N11 0.89 6.87 13.48; Al13 4.63 7.60 13.31; Al14 -0.74 7.56 13.32; N23 1.78 4.39 11.96; Al25 3.54 4.98 11.97; Al26 -1.78 4.98 12.02; In97 2.96 4.63 15.42", "saddle 2": "Al6 -0.77 2.58 13.33; N7 4.39 4.38 13.48; N8 -1.20 4.28 13.66; Al9 -0.63 5.29 15.02; Al10 -4.68 5.08 13.33; N11 0.92 6.90 13.56; Al13 4.63 7.59 13.31; Al14 -0.73 7.61 13.37; N23 1.87 4.35 11.91; Al25 3.60 4.98 11.87; Al26 -1.83 4.99 12.05; In97 1.73 4.90 14.04", "saddle 3": "Al6 -0.76 2.50 13.30; N7 4.47 4.36 13.48; N8 -1.11 4.26 13.63; Al9 -1.83 4.83 15.18; Al10 -4.65 5.09 13.33; N11 0.91 7.05 13.56; Al13 4.63 7.57 13.33; Al14 -0.74 7.64 13.33; N23 1.81 4.36 11.95; Al25 3.57 4.97 11.97; Al26 -1.81 4.98 12.00; In97 1.16 4.99 13.99", "saddle 4": "Al6 -0.81 2.42 13.38; N7 4.47 4.38 13.50; N8 -1.11 4.25 13.61; Al9 -2.48 4.07 14.87; Al10 -4.59 5.08 13.50; N11 0.90 7.03 13.58; Al13 4.62 7.58 13.32; Al14 -0.76 7.65 13.33; N23 1.83 4.36 11.91; Al25 3.60 4.98 11.99; Al26 -1.82 4.98 11.98; In97 0.95 4.96 13.77", "the path's end": "Al6 -0.85 2.39 13.45; N7 4.47 4.38 13.50; N8 -1.13 4.26 13.61; Al9 -2.52 3.92 14.87; Al10 -4.57 5.06 13.53; N11 0.91 7.03 13.59; Al13 4.63 7.58 13.32; Al14 -0.76 7.65 13.34; N23 1.85 4.35 11.89; Al25 3.61 4.98 11.99; Al26 -1.84 4.98 11.98; In97 0.86 4.97 13.64"}, "run_times": ["relaxations with the learned potential PET-MAD and D3(BJ), 5 runs (97 atoms): 63 to 88 s each on 8 vCPUs (AMD EPYC, Intel Xeon).", "r²SCAN+rVV10 relaxation in our DFT code, with the learned potential PET-MAD choosing the steps, 3 runs (97 atoms): 225 to 477 s each on 16 vCPUs (AMD EPYC, Intel Xeon).", "r²SCAN+rVV10 single point in our DFT code, with a search for lower electronic states, 12 runs (97 atoms): 96 to 570 s each on 16 vCPUs (AMD EPYC, Intel Xeon).", "search for the step's paths with the learned potential PET-MAD and D3(BJ) (97 atoms): 3,039 s on 16 vCPUs (AMD EPYC).", "r²SCAN+rVV10 search for saddles and their ends in our DFT code, with the learned potential PET-MAD choosing the steps (97 atoms): 11,557 s on 16 vCPUs (AMD EPYC).", "rev-vdW-DF2 single point in our DFT code, with a search for lower electronic states, 3 runs (97 atoms): 47 to 227 s each on 16 vCPUs (AMD EPYC, Intel Xeon).", "RPBE single point in our DFT code, with a search for lower electronic states, 3 runs (97 atoms): 77 to 317 s each on 16 vCPUs (Intel Xeon).", "HSE06-D3(BJ) single point in our DFT code, with a search for lower electronic states, 3 runs (97 atoms): 476 to 660 s each on 16 vCPUs (Intel Xeon).", "rev-vdW-DF2 single points on 5 structures in our DFT code, with a search for lower electronic states (97 atoms): 1,219 s on 16 vCPUs (Intel Xeon).", "RPBE single points on 5 structures in our DFT code, with a search for lower electronic states (97 atoms): 476 s on 16 vCPUs (Intel Xeon).", "HSE06-D3(BJ) single points on 5 structures in our DFT code, with a search for lower electronic states (97 atoms): 3,354 s on 16 vCPUs (Intel Xeon).", "r²SCAN+rVV10 force constants by finite differences in our DFT code, 7 runs (97 atoms): 835 to 1,887 s each on 16 vCPUs (Intel Xeon).", "ωB97M-V single point in our DFT code, with a search for lower electronic states (97 atoms): 899 s on 16 vCPUs (AMD EPYC)."]}